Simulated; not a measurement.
{"formula": "CaLaRu2Si2", "space_group": "P4mm", "property": "optical response and colour of a metal", "method": {"name": "r²SCAN", "program": "dft", "known_error": "In our tests on 21 metals, its reflectance near 633 nm missed the measured one by 4 percentage points in the median, but by 19 to 28 in copper, TiN and AuAl₂, and in an earlier test by 38 in VN."}, "notes": ["The spectrum is that of independent particles, without local fields or spin–orbit coupling. The free electrons' damping isn't calculated, but taken as 0.1 eV. The transitions between bands are smeared by 0.1 eV, and their lifetimes, which would smooth peaks and dips, are left out.", "A reflectance is a flat surface's at normal incidence, and the colour is that of its mirror reflection in daylight. They and ε are means over polarisations. The film is free-standing and has that mean ε, and the sunlight is AM1.5G. The sphere is far smaller than the wavelength, and a value for a range is a mean over photon energy. The dip is the lowest clear local minimum from 390 to 750 nm, and its place is only rough.", "r²SCAN misplaces the f levels of La, so the transitions from or to them are unreliable.", "The lowest plasmon is taken as the first energy at which ε₁ rises through zero with an ε₂ under 2, or under 5 if that zero is sharp. The strongest peak of energy loss can lie far higher. Over 8 eV ε₁ often grazes zero, so the plasmon can be many eV wide, and another zero could have counted. Its energy hasn't been tested against measurement."], "values": {"unscreened_plasma_energy_of_free_electrons_eV": 2.84, "polarisation_of_plasmon_and_onset": "none, as they are those of the mean ε", "lowest_plasmon_eV": 15.35, "interband_onset_eV": null, "reflectance_percent": {"450 nm": 38, "550 nm": 49, "633 nm": 51, "650 nm": 49}, "permittivity_at_633_nm": {"ε1": 7.8, "ε2": 22}, "dip_in_reflectance": {"wavelength_nm": 400, "reflectance_percent": 35}, "interband_ε2": {"0.5 eV": 11, "0.75 eV": 20, "1 eV": 15, "1.25 eV": 23, "1.5 eV": 18, "2 eV": 22, "3 eV": 9.1, "5 eV": 8.8}, "colour_CIELAB": {"L*": 76, "a*": -1, "b*": 11, "C*": 11}, "sunlight_absorbed_by_an_opaque_piece_percent": 52, "daylight_through_a_10_nm_film_percent": 27, "width_of_hyperbolic_range_eV": 0.0, "absorption_of_a_small_sphere_in_water_um2_per_um3": {"400 to 700 nm": 17, "700 to 1350 nm": 4.9}, "mean_interband_ε2_from_800_to_2500_nm": 18}, "structure": {"cell": {"a": 4.263, "c": 6.852}, "sites": [["Ca", "1a", 0, 0, 0], ["La", "1b", 0.5, 0.5, 0.3644], ["Ru", "2c", 0.5, 0, 0.6888], ["Si", "1a", 0, 0, 0.5209], ["Si", "1b", 0.5, 0.5, 0.8521]], "relaxed_in": "r²SCAN", "starting_structure": "a calculated one from the Open Quantum Materials Database"}, "ground_state": {"method": "r²SCAN", "program": "dft", "energy_above_hull_meV_per_atom": 1, "magnetic_order": "none"}, "notes_on_the_results": {"notes": ["The free electrons' plasma energy is 2.84 eV (2.8 across c and 2.9 along c). The mean ε₁ first rises through zero at 0.50 eV, but with an ε₂ of 17 that is too damped to count as a plasmon. The lowest zero that is sharp, or has little loss, is the plasmon at 15.35 eV.", "Up to 8 eV, the mean ε₂ of the transitions between bands has local peaks of 21 at 0.7 eV, 24 at 1.3 eV and 22 at 2.0 eV. It is already over 1 at 0.3 eV, the lowest energy that is looked at, so no onset is given. A clear window, in which it stays under 1 just above the plasmon, is looked for only where the plasmon lies under 5 eV.", "At 633 nm, depending on the polarisation, it reflects 53% across c and 48% along c, a contrast of 5 points.", "The absorption of a small sphere of it in water has no strong, clear peak between 0.5 and 5 eV, but rises to 52 μm² per μm³ by 5 eV. The sphere's plasmon needs ε₁ near −3.5 and a small ε₂.", "From 1.37 eV to 1.81 eV, ε₁ is negative for one polarisation and positive for another, and that is the widest of several such stretches. But to count as hyperbolic it has to be larger in size than ε₂ in both, and no such range is 0.05 eV wide. Within that stretch it comes nearest at 1.52 eV, where ε is 12 + 17i across c and −4.3 + 20i along c."]}, "run_times": {"this_property": ["r²SCAN single point with independent-particle optics (6 atoms, 490 k-points, 245-point k-mesh for the optics, 96 bands, k·p interpolation between the k-points): 50 s on 4 vCPUs (AMD EPYC)."]}}